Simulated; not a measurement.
{"formula": "Rb2TlMoBr6", "space_group": "Pmmn", "property": "relaxed structure and formation energy", "method": {"name": "r²SCAN+U+rVV10 (U = 2.7 eV on Mo)", "program": "our DFT code", "known_error": "On oxides and halides with a U in our tests, it missed measured formation enthalpies by 0.03 eV per atom and volumes by 2% on average. Its competing phases and elements may have used any of our builds. Put on one zero, their energies agreed within 0.13 meV per atom in nine of ten, but about one magnetic run in fifty ended in another state."}, "notes": ["A learned potential took the relaxation's first steps, and DFT finished it. No distortion of lower symmetry was looked for, except any that an order of spins or orbitals brings, so the crystal may be unstable against one.", "The values with spin–orbit coupling rest on a further run, with no atom moved and the spins started along c. All the others leave it out. In our tests on six compounds, our DFT code and VASP differed by 0.01 eV per atom on average in the coupling's effect on the formation energy.", "The hull is built from a list of measured and predicted phases of these elements, in the same method. Most of those were relaxed by a learned potential and then loosely by DFT, which in a few left the potential's cell as it was.", "The energies of the metals with a U, and of O₂, F₂ and Cl₂, each have a shift that is fitted to measured formation enthalpies.", "A label such as Br1 counts that element's sites, in the structure's order.", "The formation energy is relative to bcc Rb, hcp Tl, Mo's fitted energy and solid Br₂.", "Our list of phases has no other structure of this formula, so none was compared.", "Its gap is called direct or indirect in the zone of the magnetic cell, which is twice as large as the crystal's primitive cell and folds its bands.", "r²SCAN+U+rVV10 can choose the wrong magnetic order, or give one to a crystal that really has none."], "caution": "Some of these results are doubtful; see the notes after them.", "values": {"formation_energy_eV_per_atom": -1.325, "energy_above_hull_meV_per_atom": 48, "band_gap_eV": 3.01, "gap_is_direct": false, "least_direct_gap_eV": 3.06, "density_g_per_cm3": 4.24, "volume_Å3_per_atom": 37.23, "magnetic_order": "antiferromagnetic", "kind_of_order_is_decided_in_this_method": true, "net_moment_μB_per_formula_unit": 0.0, "formation_energy_with_spin_orbit_eV_per_atom": -1.305, "band_gap_with_spin_orbit_eV": 2.85, "dimensions_of_bonding": 3, "is_polar": false, "nearest_neighbours_Å": {"Mo–Br": 2.61, "Tl–Br": 3.13, "Rb–Br": 3.48}, "neighbours": {"Rb": "9 Br at 3.48 to 3.97 Å", "Tl": "6 Br (2 at 3.13, 2 at 3.15 and 2 at 3.20 Å) [TlBr₆ octahedron, angles 76 to 104°]", "Mo": "6 Br (2 at 2.61 and 4 at 2.62 Å) [MoBr₆ octahedron]", "Br1": "1 Mo at 2.62 Å, 1 Tl at 3.15 Å and 3 Rb (1 at 3.48 and 2 at 3.80 Å)", "Br2": "1 Mo at 2.61 Å, 1 Tl at 3.13 Å (Mo–Br–Tl 172°) and 2 Rb at 3.66 Å", "Br3": "1 Mo at 2.62 Å, 1 Tl at 3.20 Å (Mo–Br–Tl 174°) and 4 Rb (2 at 3.65 and 2 at 3.97 Å)"}, "lowest_mixture_of_other_formulas": [{"formula": "Rb3Mo2Br9", "space_group": "P6_3/mmc", "share_of_atoms": 0.7, "formation_energy_eV_per_atom": -1.406, "structure_is_from": "the Materials Project"}, {"formula": "TlBr", "space_group": "Pm-3m", "share_of_atoms": 0.2, "formation_energy_eV_per_atom": -0.954, "structure_is_from": "the Materials Project"}, {"formula": "RbBr", "space_group": "Pm-3m", "share_of_atoms": 0.1, "formation_energy_eV_per_atom": -1.985, "structure_is_from": "the Materials Project"}], "energy_above_that_mixture_meV_per_atom": 48}, "structure": {"origin_choice": 2, "cell": {"a": 7.601, "b": 11.279, "c": 8.685}, "sites": [["Rb", "4e", 0.25, 0.0311, 0.1934], ["Tl", "2a", 0.25, 0.25, 0.6957], ["Mo", "2b", 0.25, 0.75, 0.7973], ["Br", "4e", 0.25, 0.5181, 0.7981], ["Br", "4f", 0.5034, 0.25, 0.4122], ["Br", "4f", 0.5107, 0.25, 0.9848]], "relaxed_in": "r²SCAN+U+rVV10 (U = 2.7 eV on Mo)", "before_relaxation": {"source": "a calculated one from the Alexandria database", "space_group": "Pmmn", "origin_choice": 2, "cell": {"a": 7.739, "b": 11.498, "c": 8.814}, "sites": [["Rb", "4e", 0.25, 0.0361, 0.1898], ["Tl", "2a", 0.25, 0.25, 0.6968], ["Mo", "2b", 0.25, 0.75, 0.7948], ["Br", "4e", 0.25, 0.5221, 0.7952], ["Br", "4f", 0.5067, 0.25, 0.4105], ["Br", "4f", 0.5152, 0.25, 0.9896]]}}, "notes_on_the_results": {"notes": ["Through its 6 Br, Tl shares corners with 6 Mo. Through its 6 Br, Mo shares corners with 6 Tl. That count leaves out Rb.", "The RbBr in the mixture lies 3 meV per atom below its usual form, which is in space group Fm-3m (COD 9009737).", "Occupations of the d shells' natural orbitals, out of 1 for each spin, with U = 2.7 eV on Mo: Mo, majority 0.99 × 3, 0.40 × 2 and minority 0.30 × 2, 0.09 × 3.", "Its band edges weren't searched for again with spin–orbit coupling, so its gap with that may be too wide.", "The gap in r²SCAN+U+rVV10 may be too narrow, but a U on Mo or W can also open a gap in a crystal that is really a metal."]}, "run_times": {"relaxation_and_ground_state": ["The learned potential PET-MAD, first guess at the structure, which DFT may not use (20 atoms): 15 s on 4 vCPUs (AMD EPYC).", "Our DFT code, r²SCAN+U+rVV10 single point, 6 runs (spin-polarised): from 10 s (40 atoms, 8 k-points, light settings) to 22 s (40 atoms, 6 k-points, light settings) on 16 vCPUs, summing to 97 s.", "Our DFT code, r²SCAN+U+rVV10 single point, 4 runs (20 atoms, light settings): from 23 s (12 k-points) to 48 s (12 k-points, spin-polarised) on 4 vCPUs (Intel Xeon), summing to 2.5 min.", "Our DFT code, r²SCAN+U+rVV10 relaxation, 5 runs (spin-polarised): from 33 s (20 atoms, 72 k-points, 2 steps) to 1.9 min (40 atoms, 32 k-points, 2 steps) on 16 vCPUs (Intel Xeon), summing to 5.1 min.", "Our DFT code, r²SCAN+U+rVV10 single point with band energies, 4 runs (40 atoms, spin-polarised): from 54 s (6 k-points, bands at 14 k-points) to 3.0 min (32 k-points, bands at 27 k-points) on 16 vCPUs (Intel Xeon), summing to 8.3 min.", "Our DFT code, r²SCAN+U+rVV10+SOC single point with band energies (40 atoms, 6 k-points, bands at 14 k-points): 3.2 min on 16 vCPUs (Intel Xeon).", "Together these used 5.0 vCPU-hours."]}}